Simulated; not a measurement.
{"formula": "C4H4O4N2", "space_group": "P2_1/c", "property": "spin–orbit splittings at the band edges", "method": {"name": "r²SCAN with spin–orbit coupling", "program": "dft", "known_error": "In our tests on 11 semiconductors with no atom heavier than tellurium, r²SCAN's split-off energies were typically 5% under the measured ones (in Carrier and Wei, arXiv:cond-mat/0403409), while its gaps are usually too narrow, and its spin splittings have had only one test against measurement (Sakano et al., arXiv:1205.3005)."}, "notes": ["The bands, and so the gap, were made self-consistent with spin–orbit coupling, with no atom moved.", "The crystal has an inversion, which with time reversal keeps every level twofold, so no band's spins are split.", "The remaining notes are on the crystal's structure and ground state.", "In a crystal of molecules, the gap in r²SCAN+rVV10 was typically 35 to 45% narrower than by G₀W₀ in our tests."], "caution": "The crystal's structure or ground state is in some doubt; see the notes after the results.", "structure": {"cell": {"a": 3.586, "b": 10.123, "c": 7.745, "beta": 100.23}, "sites": [["C", "4e", 0.0485, 0.0562, 0.0557], ["C", "4e", 0.2857, 0.0441, 0.2096], ["H", "4e", 0.0684, 0.6524, 0.4856], ["H", "4e", 0.4195, 0.5456, 0.7653], ["O", "4e", 0.2448, 0.2338, 0.771], ["O", "4e", 0.3595, 0.6436, 0.0535], ["N", "4e", 0.3939, 0.1592, 0.3155]], "relaxed_in": "r²SCAN+rVV10", "starting_structure": "a measured one from the Crystallography Open Database"}, "values": {"r²SCAN_gap_without_the_coupling_eV": 2.1, "r²SCAN_gap_with_the_coupling_eV": 2.1, "valence_top_at": "Γ", "conduction_bottom_at": "Γ", "valence_spin_splitting_meV": 0, "valence_spin_splitting_coefficient_α_eV_Å": 0, "conduction_spin_splitting_meV": 0, "conduction_spin_splitting_coefficient_α_eV_Å": 0}, "ground_state": {"method": "r²SCAN+rVV10", "program": "dft", "energy_above_hull_meV_per_atom": 704, "magnetic_order": "none"}, "notes_on_the_results": {"notes": ["Without the coupling, neither edge is a threefold level that lies clear of the other bands, so no split-off energy is given.", "The remaining notes are on the crystal's structure and ground state.", "Its volume ends 10% smaller and its cell's a ends 6% shorter than in the measured structure from which it began. The calculation leaves out thermal and zero-point expansion."]}, "run_times": {"this_property": ["r²SCAN single point (28 atoms, 48 k-points): 12 s on 4 vCPUs (Intel Xeon).", "r²SCAN single point (28 atoms, 144 k-points): 9 s on 16 vCPUs (AMD EPYC).", "r²SCAN single point with band energies (28 atoms, 48 k-points, bands at 104 k-points): 9 s on 16 vCPUs (AMD EPYC).", "r²SCAN single point with band energies (28 atoms, 48 k-points, bands at 5 k-points): 9 s on 4 vCPUs (Intel Xeon).", "r²SCAN+SOC single point with band energies (28 atoms, 48 k-points, with a search for the band edges over many further k-points): 14 s on 16 vCPUs (AMD EPYC).", "Together these used 9.9 vCPU-minutes."]}}